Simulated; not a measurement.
{"formula": "Sc6Fe2Ru", "space_group": "Immm", "property": "altermagnetism and spin splitting", "method": {"name": "r²SCAN", "program": "dft", "known_error": "Its classing of a given order agreed with a second analysis for all 137 antiferromagnets in our tests, so it is as sure as the calculated order and structure."}, "notes": ["The remaining notes are on the crystal's structure and ground state.", "r²SCAN puts the magnetic metals Cr, Fe and Co too low in energy beside many of their compounds, so one that has been made can seem unstable, most of all where that element is among its competing phases.", "r²SCAN can give a metal moments that are too large, or that the real one lacks, and can choose the wrong order."], "caution": "The crystal's structure or ground state is in some doubt; see the notes after the results.", "structure": {"cell": {"a": 8.697, "b": 8.744, "c": 9.192}, "sites": [["Sc", "8l", 0, 0.1754, 0.2075], ["Sc", "8m", 0.325, 0, 0.2551], ["Sc", "8n", 0.3117, 0.2697, 0], ["Fe", "4e", 0.1353, 0, 0], ["Fe", "4g", 0, 0.3784, 0], ["Ru", "2b", 0, 0.5, 0.5], ["Ru", "2c", 0.5, 0.5, 0]], "relaxed_in": "r²SCAN", "starting_structure": "a calculated one from the Alexandria database"}, "values": {"is_altermagnet": false, "largest_spin_moment_within_a_sphere_μB": 2.36}, "ground_state": {"method": "r²SCAN", "program": "dft", "energy_above_hull_meV_per_atom": 85, "magnetic_order": "antiferromagnetic", "kind_of_order_is_decided_in_this_method": false}, "notes_on_the_results": {"notes": ["In the calculated order, spins are parallel out to 5.56 Å, and opposed in half of the Fe1–Fe2 pairs at 5.68 Å and in all of the Fe1–Fe1 pairs at 6.34 Å. An element's sites are numbered as they come in the structure. The real crystal's pattern can be another.", "It isn't an altermagnet, since a translation takes one spin's atoms to the other's, which makes the two spins' bands the same at every k-point. None of the orders that were searched is one.", "The remaining notes are on the crystal's structure and ground state.", "The magnetic order is undecided, since the lowest states are too close to rank with confidence.", "In its magnetic order, a distortion strains the crystal by up to 0.5% and shifts atoms by up to 0.02 Å, which is averaged out in the structure that is given."]}}